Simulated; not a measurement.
{"formula": "Ti2Ru3Sb2", "space_group": "R3m", "property": "quasiparticle band gap", "method": {"name": "G₀W₀ from r²SCAN with the DFT code's correction for the incomplete basis, without phonons or spin–orbit coupling, but for the values that name the coupling", "program": "The DFT code, with the basis correction from", "known_error": "In our tests on 28 compounds of Ti, V or Cr, G₀W₀ from r²SCAN with the basis correction and the self-energy's diagonal alone missed 9 measured band gaps by 0.3 eV on average (by 6% in the median) and by 0.9 at worst, and was too wide in 7 and too narrow in 2. It lay from 0.27 eV below to 2.61 eV above the 19 measured optical gaps, which excitons can lower, and differed from them by 32% in the median. Spin–orbit coupling was included in 24 of those tests."}, "notes": ["For the gap with spin–orbit coupling, each band edge is moved as the coupling moves it in r²SCAN.", "Coordinates of k are in the reciprocal axes of the conventional cell."], "structure": {"cell": {"a": 4.375, "c": 21.272}, "sites": [["Ti", "3a", 0, 0, 0], ["Ti", "3a", 0, 0, 0.4925], ["Ru", "3a", 0, 0, 0.1241], ["Ru", "3a", 0, 0, 0.6186], ["Ru", "3a", 0, 0, 0.8724], ["Sb", "3a", 0, 0, 0.2528], ["Sb", "3a", 0, 0, 0.7426]], "relaxed_in": "r²SCAN", "starting_structure": "a calculated one from the Open Quantum Materials Database"}, "values": {"band_gap_eV": 0.67, "gap_type": "indirect", "valence_top_at": "Γ", "conduction_bottom_at": "zone-boundary point k = (0, 0.5, 1)", "least_direct_gap_eV": 1.04, "least_direct_gap_at": "Γ", "numerical_error_eV": 0.25, "quasiparticle_weight_at_valence_top": 0.74, "quasiparticle_weight_at_conduction_bottom": 0.7, "gap_between_the_same_states_in_r²SCAN_eV": 0.55, "gap_between_the_same_states_with_bare_exchange_eV": 6.7, "band_gap_with_spin_orbit_eV": 0.66, "least_direct_gap_with_spin_orbit_eV": 1.02}, "ground_state": {"method": "r²SCAN", "program": "dft", "energy_above_hull_meV_per_atom": 0, "band_gap_eV": 0.55, "band_gap_with_spin_orbit_eV": 0.54, "magnetic_order": "none"}, "notes_on_the_results": {"notes": ["On 108 k-points, with the screening and the empty bands cut off at 100 eV, G₀W₀'s gap is an unconverged 0.71 eV between the final edge states. Extrapolating the mesh, from 49 and 108 points, changes that by +0.01 eV. The DFT code's own correction for the incomplete basis, taken from two further runs on that finer mesh, one without it and one with it and with the program's own choice of bands and screening cutoff, changes it by −0.04 eV. The numerical error is about ±0.25 eV, mostly from the basis. The basis's share of that error isn't measured for this crystal, but is taken as 40% of the correction, and at least 0.25 eV.", "The compact d levels of Ru and Ti converge very slowly with the basis in GW, so where they form a band edge, the gap rests on the DFT code's correction for that basis, and may be off by a few tenths of an eV. Its accuracy isn't established for Ru and Ti, where the error may be larger.", "Spin–orbit coupling changes r²SCAN's gap by under 0.02 eV.", "As is usual, this G₀W₀ takes only the self-energy's diagonal, and linearises the quasiparticle equation. The weights Z are from the runs without the basis correction.", "The DFT code gives the quasiparticle levels and their correction for the basis, and our own scripts extrapolate them in k-points and interpolate them onto a denser mesh of k-points."]}, "run_times": {"this_property": ["G₀W₀@r²SCAN quasiparticle energies with their ground state (7 atoms, 49 k-points, 318 bands, 100 eV screening cutoff): 17 s on 4 vCPUs (AMD EPYC).", "G₀W₀@r²SCAN quasiparticle energies with their ground state (7 atoms, 108 k-points, 318 bands, 100 eV screening cutoff): 29 s on 16 vCPUs (Intel Xeon).", "r²SCAN single point with band energies, 2 runs (7 atoms, 196 k-points): 5 s (bands at 1 k-point) and 14 s (bands at 21 k-points) on 4 vCPUs.", "G₀W₀@r²SCAN quasiparticle energies without the basis correction, with their ground state (7 atoms, 108 k-points, 318 bands, 100 eV screening cutoff): 2.8 min on 4 vCPUs (Intel Xeon).", "G₀W₀@r²SCAN quasiparticle energies with the basis correction, with their ground state (7 atoms, 108 k-points, 233 bands, 100 eV screening cutoff): 3.0 min on 4 vCPUs (Intel Xeon).", "r²SCAN+SOC single point with band energies (7 atoms, 108 k-points, with a search for the band edges over many further k-points): 13 s on 16 vCPUs (Intel Xeon).", "Together these used 37 vCPU-minutes."]}}